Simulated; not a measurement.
{"formula": "Mn3Pd3Au2", "space_group": "Pmmm", "property": "magnetic ground state among collinear orders", "method": {"name": "r²SCAN", "program": "dft", "known_error": "On metals of V to Ni other than oxides and halides in our tests, it told rightly whether a magnet has a net moment or is an antiferromagnet in 82 of 96, made strong magnets' net moments 14% too large on average, and gave moments to 13 of 22 that have no magnetic order. Its competing phases and elements may have used any of our builds. Put on one zero, their energies agreed within 0.13 meV per atom in nine of ten, but about one magnetic run in fifty ended in another state."}, "notes": ["The moments are spins alone, and a site's is that within a sphere whose radius is about 0.4 of its atom's shortest bond.", "A label such as Mn1 counts that element's sites, in the structure's order.", "The values with spin–orbit coupling rest on a further run, with no atom moved and the spins started along c. All the others leave it out.", "The polarisation is averaged over about 0.1 eV.", "Moments that are too large can reverse the polarisation's sign, as they do in iron.", "In our tests r²SCAN made most magnetic metals' net moments too large, a few by over half. A weak moment can be several times too large, and even a large one may not be real.", "r²SCAN's large moments on Mn made several metals' volumes over 5% too large in our tests."], "caution": "Some of these results are doubtful; see the notes after them.", "structure": {"cell": {"a": 3.892, "b": 4.065, "c": 7.831}, "sites": [["Mn", "1a", 0, 0, 0], ["Mn", "2r", 0, 0.5, 0.2617], ["Pd", "1c", 0, 0, 0.5], ["Pd", "1f", 0.5, 0.5, 0], ["Pd", "1h", 0.5, 0.5, 0.5], ["Au", "2s", 0.5, 0, 0.2465]], "relaxed_in": "r²SCAN", "starting_structure": "a calculated one from the Alexandria database"}, "values": {"magnetic_order": "ferrimagnetic", "kind_of_order_is_decided_in_this_method": true, "net_moment_μB_per_formula_unit": 4.96, "magnetisation_T": 0.47, "site_moments_μB": {"Mn1": -4.16, "Mn2": 4.21, "Pd1": 0.27, "Pd3": 0.19, "Au": 0.05}, "spin_polarisation_at_fermi_level_percent": 19, "with_spin_orbit": {"sizes_of_spin_moments_μB": {"Mn": 4.19, "Pd": {"from": 0.03, "to": 0.25}}, "net_spin_moment_μB_per_formula_unit": 4.91}, "without_it_on_the_same_k_points": {"sizes_of_spin_moments_μB": {"Mn": 4.19, "Pd": {"from": 0.02, "to": 0.25}}, "net_spin_moment_μB_per_formula_unit": 4.9}, "list_of_orders": [{"order": "the ground state's order (spins opposed in all of the Mn1–Mn2 pairs at 2.94 Å, none of the Mn2–Mn2 pairs at 3.73 Å, none of the Mn1–Mn1 pairs at 3.85 Å and none of the Mn2–Mn2 pairs at 4.25 Å)", "energy_meV_per_magnetic_atom": -76}, {"order": "spins opposed in all of the Mn1–Mn2 pairs at 2.94 Å, none of the Mn2–Mn2 pairs at 3.73 Å, all of the Mn1–Mn1 pairs at 3.85 Å and none of the Mn2–Mn2 pairs at 4.25 Å", "energy_meV_per_magnetic_atom": -64}, {"order": "spins opposed in all of the Mn1–Mn2 pairs at 2.94 Å, all of the Mn2–Mn2 pairs at 3.73 Å, all of the Mn1–Mn1 pairs at 3.85 Å and none of the Mn2–Mn2 pairs at 4.25 Å", "energy_meV_per_magnetic_atom": -55}, {"order": "parallel spins", "energy_meV_per_magnetic_atom": 0}]}, "ground_state": {"method": "r²SCAN", "program": "dft", "energy_above_hull_meV_per_atom": 21}, "notes_on_the_results": {"notes": ["By their coarse meshes of k-points, the list's energies can be several meV off.", "Spins are opposed in all of the Mn1–Mn2 pairs at 2.89 Å and in none of the Mn2–Mn2 pairs at 3.73 Å.", "This is the lowest state found from 17 collinear starts. The list's distances and energies, per Mn, are from rougher runs with fewer k-points, on the structure relaxed from parallel spins. With the two compared states relaxed and with the full k-points, this state lies 82 meV per Mn below parallel spins. The list leaves out further states, from −50 up."]}}